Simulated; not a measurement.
{"series": "Ions by the loss of Et from InEt₃₋ₙClₙ, in the gas", "what_changes": "the number of Et ligands that Cl replaces, n", "about": "These values are gathered from the members' own records, and the series may have further members that aren't given here. A pair of members is compared in the methods that have both. The methods disagree on it if two put it in opposite orders, each by more than any stated margin, and it's otherwise too close to tell if one is within that margin. Signs are counted likewise. A percentage is null where the mean size is within the margin. Agreement between methods doesn't show that they're right.", "quantities": [{"quantity": "the threshold at 0 K of dissociative attachment, with the electron on what is lost, in eV", "methods_and_checks": ["A threshold is the least energy that an electron has to bring for the parts at rest, with no barrier or resonance calculated, and a negative one means that the step gives out energy. Single points in PySCF, in a triple-zeta basis with diffuse functions (quadruple zeta for CCSD(T)), on ωB97X-D3(BJ) structures, with a shared spin–orbit shift and, unless the value is vertical, zero-point energy. A member may never have been made. Each ion has the lowest form that any start reached. Other isomers weren't searched for, and may lie lower. Thresholds of attachment aren't checked against measurements."], "members": [{"member": "e⁻ + InEt3 → InEt2 + C2H5⁻", "ωB97M-V": 2.71, "PBE0-D3(BJ)": 2.69, "r²SCAN-D4": 2.56, "B2GP-PLYP-D3(BJ)": 2.73, "CCSD(T)": 2.7}, {"member": "e⁻ + InEt2Cl → InEtCl + C2H5⁻", "ωB97M-V": 2.66, "PBE0-D3(BJ)": 2.63, "r²SCAN-D4": 2.5, "B2GP-PLYP-D3(BJ)": 2.66, "CCSD(T)": 2.65}, {"member": "e⁻ + InEtCl2 → InCl2 + C2H5⁻", "ωB97M-V": 2.75, "PBE0-D3(BJ)": 2.75, "r²SCAN-D4": 2.64, "B2GP-PLYP-D3(BJ)": 2.79, "CCSD(T)": 2.76}], "agreement": {"margin": 0.05, "all methods": {"on_each_member's_sign": {"agree": 3, "disagree": 0}, "on_each_pair's_order": {"agree": 1, "disagree": 0, "too_close_to_tell": 2}}, "PBE0-D3(BJ) against ωB97M-V": {"on_each_member's_sign": {"agree": 3, "disagree": 0}, "on_each_pair's_order": {"agree": 1, "disagree": 0, "too_close_to_tell": 2}, "mean_difference": -0.0167, "mean_absolute_difference_as_percent_of_the_mean_size": 0.6, "mean_absolute_difference_in_changes_between_members_as_percent_of_their_mean_size": 33.3}, "r²SCAN-D4 against ωB97M-V": {"on_each_member's_sign": {"agree": 3, "disagree": 0}, "on_each_pair's_order": {"agree": 1, "disagree": 0, "too_close_to_tell": 2}, "mean_difference": -0.14, "mean_absolute_difference_as_percent_of_the_mean_size": 5.2, "mean_absolute_difference_in_changes_between_members_as_percent_of_their_mean_size": 55.6}, "B2GP-PLYP-D3(BJ) against ωB97M-V": {"on_each_member's_sign": {"agree": 3, "disagree": 0}, "on_each_pair's_order": {"agree": 1, "disagree": 0, "too_close_to_tell": 2}, "mean_difference": 0.02, "mean_absolute_difference_as_percent_of_the_mean_size": 0.7, "mean_absolute_difference_in_changes_between_members_as_percent_of_their_mean_size": 44.4}, "CCSD(T) against ωB97M-V": {"on_each_member's_sign": {"agree": 3, "disagree": 0}, "on_each_pair's_order": {"agree": 1, "disagree": 0, "too_close_to_tell": 2}, "mean_difference": -0.00333, "mean_absolute_difference_as_percent_of_the_mean_size": 0.4, "mean_absolute_difference_in_changes_between_members_as_percent_of_their_mean_size": 22.2}}}, {"quantity": "the threshold at 0 K of dissociative ionisation, in eV", "methods_and_checks": ["A threshold is the least energy that an electron has to bring for the parts at rest, with no barrier or resonance calculated, and a negative one means that the step gives out energy. Single points in PySCF, in a triple-zeta basis with diffuse functions (quadruple zeta for CCSD(T)), on ωB97X-D3(BJ) structures, with a shared spin–orbit shift and, unless the value is vertical, zero-point energy. A member may never have been made. Each ion has the lowest form that any start reached. Other isomers weren't searched for, and may lie lower. The check that follows covers only the members that are marked as within it. On 16 measured thresholds of dissociative ionisation (of halomethanes, three hydrides and three carbonyls), ωB97M-V is off by a mean of 0.25 eV (2.1%), which passes the limit of 3% that was set beforehand, as do its trends."], "members": [{"member": "e⁻ + InEt3 → InEt2⁺ + C2H5 + 2 e⁻", "ωB97M-V": 8.15, "PBE0-D3(BJ)": 7.95, "r²SCAN-D4": 7.85, "B2GP-PLYP-D3(BJ)": 8.01, "CCSD(T)": 8.18}, {"member": "e⁻ + InEt2Cl → InEtCl⁺ + C2H5 + 2 e⁻", "ωB97M-V": 9.24, "PBE0-D3(BJ)": 9.08, "r²SCAN-D4": 8.99, "B2GP-PLYP-D3(BJ)": 9.14, "CCSD(T)": 9.29}, {"member": "e⁻ + InEtCl2 → InCl2⁺ + C2H5 + 2 e⁻", "ωB97M-V": 10.6, "PBE0-D3(BJ)": 10.51, "r²SCAN-D4": 10.44, "B2GP-PLYP-D3(BJ)": 10.59, "CCSD(T)": 10.66}], "agreement": {"margin": 0.05, "all methods": {"on_each_member's_sign": {"agree": 3, "disagree": 0}, "on_each_pair's_order": {"agree": 3, "disagree": 0}}, "PBE0-D3(BJ) against ωB97M-V": {"on_each_member's_sign": {"agree": 3, "disagree": 0}, "on_each_pair's_order": {"agree": 3, "disagree": 0}, "mean_difference": -0.15, "mean_absolute_difference_as_percent_of_the_mean_size": 1.6, "mean_absolute_difference_in_changes_between_members_as_percent_of_their_mean_size": 4.5}, "r²SCAN-D4 against ωB97M-V": {"on_each_member's_sign": {"agree": 3, "disagree": 0}, "on_each_pair's_order": {"agree": 3, "disagree": 0}, "mean_difference": -0.237, "mean_absolute_difference_as_percent_of_the_mean_size": 2.5, "mean_absolute_difference_in_changes_between_members_as_percent_of_their_mean_size": 5.7}, "B2GP-PLYP-D3(BJ) against ωB97M-V": {"on_each_member's_sign": {"agree": 3, "disagree": 0}, "on_each_pair's_order": {"agree": 3, "disagree": 0}, "mean_difference": -0.0833, "mean_absolute_difference_as_percent_of_the_mean_size": 0.9, "mean_absolute_difference_in_changes_between_members_as_percent_of_their_mean_size": 5.3}, "CCSD(T) against ωB97M-V": {"on_each_member's_sign": {"agree": 3, "disagree": 0}, "on_each_pair's_order": {"agree": 3, "disagree": 0}, "mean_difference": 0.0467, "mean_absolute_difference_as_percent_of_the_mean_size": 0.5, "mean_absolute_difference_in_changes_between_members_as_percent_of_their_mean_size": 1.2}}}, {"quantity": "the threshold at 0 K of dissociative attachment, with the electron on what remains, in eV", "methods_and_checks": ["A threshold is the least energy that an electron has to bring for the parts at rest, with no barrier or resonance calculated, and a negative one means that the step gives out energy. Single points in PySCF, in a triple-zeta basis with diffuse functions (quadruple zeta for CCSD(T)), on ωB97X-D3(BJ) structures, with a shared spin–orbit shift and, unless the value is vertical, zero-point energy. A member may never have been made. Each ion has the lowest form that any start reached. Other isomers weren't searched for, and may lie lower. Thresholds of attachment aren't checked against measurements."], "members": [{"member": "e⁻ + InEt3 → InEt2⁻ + C2H5", "ωB97M-V": 1.19, "PBE0-D3(BJ)": 1.12, "r²SCAN-D4": 0.92, "B2GP-PLYP-D3(BJ)": 1.13, "CCSD(T)": 1.13}, {"member": "e⁻ + InEt2Cl → InEtCl⁻ + C2H5", "ωB97M-V": 0.37, "PBE0-D3(BJ)": 0.33, "r²SCAN-D4": 0.17, "B2GP-PLYP-D3(BJ)": 0.3, "CCSD(T)": 0.34}, {"member": "e⁻ + InEtCl2 → InCl2⁻ + C2H5", "ωB97M-V": -0.8, "PBE0-D3(BJ)": -0.85, "r²SCAN-D4": -1.0, "B2GP-PLYP-D3(BJ)": -0.89, "CCSD(T)": -0.82}], "agreement": {"margin": 0.05, "all methods": {"on_each_member's_sign": {"agree": 3, "disagree": 0}, "on_each_pair's_order": {"agree": 3, "disagree": 0}}, "PBE0-D3(BJ) against ωB97M-V": {"on_each_member's_sign": {"agree": 3, "disagree": 0}, "on_each_pair's_order": {"agree": 3, "disagree": 0}, "mean_difference": -0.0533, "mean_absolute_difference_as_percent_of_the_mean_size": 6.8, "mean_absolute_difference_in_changes_between_members_as_percent_of_their_mean_size": 1.5}, "r²SCAN-D4 against ωB97M-V": {"on_each_member's_sign": {"agree": 3, "disagree": 0}, "on_each_pair's_order": {"agree": 3, "disagree": 0}, "mean_difference": -0.223, "mean_absolute_difference_as_percent_of_the_mean_size": 28.4, "mean_absolute_difference_in_changes_between_members_as_percent_of_their_mean_size": 3.5}, "B2GP-PLYP-D3(BJ) against ωB97M-V": {"on_each_member's_sign": {"agree": 3, "disagree": 0}, "on_each_pair's_order": {"agree": 3, "disagree": 0}, "mean_difference": -0.0733, "mean_absolute_difference_as_percent_of_the_mean_size": 9.3, "mean_absolute_difference_in_changes_between_members_as_percent_of_their_mean_size": 1.5}, "CCSD(T) against ωB97M-V": {"on_each_member's_sign": {"agree": 3, "disagree": 0}, "on_each_pair's_order": {"agree": 3, "disagree": 0}, "mean_difference": -0.0367, "mean_absolute_difference_as_percent_of_the_mean_size": 4.7, "mean_absolute_difference_in_changes_between_members_as_percent_of_their_mean_size": 2.0}}}]}